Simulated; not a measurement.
{"formula": "Sr2Bi2O7", "space_group": "Imma", "property": "point defect", "of": {"defect": "Bi on Sr's site", "site": ["Sr", "4a", 0, 0, 0]}, "method": {"name": "DD-RSH-CAM supercell at one k-point, with the atoms held where r²SCAN left them after a search in PBEsol, and corrected for its size", "program": "VASP 6.6.1, with our DFT code for the band gap and the permittivities, and pydefect 0.10.1 for the correction"}, "notes": ["Only the nearest neighbours are listed, so longer bonds may be left out."], "caution": "Some of these results are doubtful; see the notes after them.", "structure": {"cell": {"a": 7.814, "b": 10.811, "c": 7.892}, "sites": [["Sr", "4a", 0, 0, 0], ["Sr", "4c", 0.25, 0.25, 0.25], ["Bi", "4b", 0, 0, 0.5], ["Bi", "4d", 0.25, 0.25, 0.75], ["O", "4e", 0, 0.25, 0.8526], ["O", "8h", 0, 0.0949, 0.2747], ["O", "16j", 0.2115, 0.1185, 0.5599]], "relaxed_in": "r²SCAN", "starting_structure": "a guess, made by putting other elements into another crystal's structure, and relaxing or resizing it with learned potentials"}, "values": {"host_band_gap_eV": 2.65, "stable_charges": [2, 1, 0], "further_charges_may_be_stable": true, "transition_levels": [{"charges": "+2/+1", "above_valence_band_eV": 1.41, "below_conduction_band_eV": 1.24}, {"charges": "+1/0", "above_valence_band_eV": 2.64, "below_conduction_band_eV": 0.01, "kind": "shallow donor"}]}, "ground_state": {"method": "r²SCAN", "program": "our DFT code", "energy_above_hull_meV_per_atom": 0, "magnetic_order": "none"}, "notes_on_the_results": {"notes": ["Charges from +3 to +1 were calculated, in a supercell of 88 atoms whose images lie 11.1 Å apart. There, at one mean-value k-point, away from Γ, VASP relaxed 13 defect structures with PBEsol, and then, with r²SCAN, the best at each charge that the defect held. A relaxation stops, often at its first step in the second functional, once it is predicted to gain under 4 meV more in the first or 8 meV in the second, and that gain is counted. One that runs out of steps may have up to 50 meV left. The size correction (after Kumagai and Oba) uses a static permittivity of 15 to 24 by axis. Of two sites it is on the one that is lowest at a charge of +3, by 0.46 eV in PBEsol. Its other charges were started only there, and on another site its levels may differ.", "VASP then ran DD-RSH-CAM on three of the defect's structures and on the perfect cell, with the atoms held. Those are the states that were stable in r²SCAN or might become so, and the hybrid hasn't tested any other charge. The valence-band top is the perfect cell's highest level, moved by r²SCAN's step from its k-point to the true top, and the gap of 2.6 eV is DD-RSH-CAM's by our DFT code. These values leave out spin–orbit coupling, which widens the ground state's gap by 0.04 eV. DD-RSH-CAM's share of exact exchange falls from 100% at short range to 20% at long range, which is the inverse of the crystal's electronic permittivity, and is half way between at 0.4 Å.", "A charge of +3 isn't counted, since its last carriers may belong to the host, and stay near the defect only in so small a cell. But it may be a real state of the defect.", "As the Fermi level rises through the gap, the defect's charge seems to go from +3 to +2, then +1, then 0. (+3/+2) isn't settled, and came out 1.00 eV above the valence-band top and 1.65 eV below the conduction-band bottom. (+2/+1) lies 1.41 eV above the valence-band top and 1.24 eV below the conduction-band bottom. (+1/0) is shallow: no supercell had that charge, and a hydrogen-like model with a calculated band mass of 0.3 free-electron masses binds it by roughly 0.013 eV. No negative state was found to be stable in the gap.", "Counting from the valence-band top, the study from r²SCAN's energies, in HSE06's gap of 1.7 eV, has (+2/+1) at 0.87 eV; (+1/0) shallow, about 0.013 eV from the conduction-band bottom by a hydrogen-like model. That puts (+2/+1) 0.80 eV below HSE06's conduction-band bottom. Not all of that study's levels are settled.", "At a charge of +3, it has 7 O at 2.08 to 2.45 Å, where Sr had 6 O at 2.40 to 2.64 Å, and lies 0.3 Å off the site. At a charge of +2, with one unpaired electron and 67% of the atoms' spin on two O, it has 7 O at 2.18 to 2.53 Å, where Sr had 6 O at 2.40 to 2.64 Å, and lies 0.3 Å off the site. At a charge of +1, it has 7 O at 2.24 to 2.59 Å, where Sr had 6 O at 2.40 to 2.64 Å.", "At a charge of +3, DD-RSH-CAM leaves a force of 1.5 eV/Å, net of any in the perfect cell, on an atom, so that state might gain up to some tenths of an eV by relaxing.", "No run was made at a charge of 0, so a deeper state there isn't ruled out. No run was made at a negative charge, since the search stops where PBEsol shows no level of the defect's own for more electrons, so such a state isn't ruled out.", "A shallow level's depth isn't the hybrid's own, since the model takes its mass and permittivity from the study in r²SCAN. In our tests on nine oxides of Zn, Cd or main-group metals, DD-RSH-CAM's gap was always wider than the measured one, by 0.7 eV on average. So this gap may be too wide, and levels may lie nearer one edge or both than is given.", "The remaining notes are on the crystal's structure and ground state.", "At its size, the gap in r²SCAN is typically 20 to 40% too narrow, by our tests, and can be under half the real one."], "on_the_method": {"known_error": "This sort of defect wasn't checked systematically, but donors' levels deeper than 0.1 eV were 0.4 eV from measured ones on average, and anion vacancies' 0.2 eV."}}, "run_times": {"this_property": ["Our DFT code, r²SCAN DFPT permittivity and Born charges with their ground state (22 atoms, 4×4×4 k-mesh, further k-points of its own for the field's response): 75 s on 16 vCPUs (AMD EPYC).", "Our DFT code, RPA@r²SCAN dielectric matrix at one q-point with its ground state (22 atoms, 1 k-point, 1,391 empty bands, 150 eV screening cutoff): 28 s on 16 vCPUs (AMD EPYC).", "Our DFT code, DD-RSH-CAM single point (22 atoms, 48 k-points): 27 min on 16 vCPUs (AMD EPYC).", "Our DFT code, DD-RSH-CAM's screened stand-in single point with band energies (22 atoms, 48 k-points, bands at 3 k-points): 37 min on 16 vCPUs (AMD EPYC).", "Our DFT code, r²SCAN single point (22 atoms, 3×3×3 k-mesh): 12 s on 4 vCPUs (AMD EPYC).", "Our DFT code, HSE06 single point with band energies (22 atoms, 48 k-points, bands at 3 k-points): 16 min on 16 vCPUs (AMD EPYC).", "Our DFT code, r²SCAN single point with band energies (22 atoms, 4×4×4 k-mesh, bands at 4 k-points): 23 s on 4 vCPUs (AMD EPYC).", "Our DFT code, r²SCAN DFPT Γ-point phonons, permittivity and Born charges with their ground state (22 atoms, 4×4×4 k-mesh, further k-points of its own for the field's response): 2.1 min on 16 vCPUs (AMD EPYC).", "pydefect, finite-size charge corrections, 21 runs: 2 to 4 s each on 4 vCPUs (AMD EPYC), summing to 70 s.", "Its runs, timed or not, include those on the perfect crystal, and the semilocal search for the defect's structures."]}}